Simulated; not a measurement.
{"formula": "YSi", "space_group": "Cmcm", "property": "relaxed structure and ground state", "method": {"name": "BLYP", "program": "dft", "in_general": "The crystal is relaxed with density functional theory in a plane-wave PAW code, using BLYP, a GGA functional, with spin. DFT starts from a learned potential's guess (PET-MAD or PET-OMat) where that lies near the starting structure, and from the starting structure too where the guess goes far. A few collinear magnetic orders are tried wherever a moment survives, and the relaxation keeps the starting symmetry unless such an order lowers it. All this is at 0 K, for perfectly ordered crystals, without zero-point energy, spin–orbit coupling, a Hubbard U or long-range dispersion forces."}, "structure": {"cell": {"a": 4.34, "b": 10.681, "c": 3.897}, "sites": [["Y", "4c", 0, 0.14, 0.25], ["Si", "4c", 0, 0.422, 0.25]], "relaxed_in": "BLYP", "starting_structure": "a calculated one from the Materials Project", "before_relaxation": {"space_group": "Cmcm", "cell": {"a": 4.287, "b": 10.568, "c": 3.834}, "sites": [["Y", "4c", 0, 0.1406, 0.25], ["Si", "4c", 0, 0.4245, 0.25]]}}, "values": {"volume_Å3_per_atom": 22.58, "density_g_per_cm3": 4.3, "formation_energy_eV_per_atom": -0.725, "band_gap_eV": 0.0, "magnetic_order": "none"}, "notes_on_the_results": {"notes": ["Relaxed YSi: space group Cmcm, 4 atoms in the primitive cell, 22.58 Å³ per atom, 4.30 g/cm³", "Neighbours: Y has 7 Si (4 at 2.99, 1 at 3.01 and 2 at 3.18 Å) and 6 Y (2 at 3.57 and 4 at 3.75 Å). Si has 2 Si at 2.56 Å (99° apart) and 7 Y (4 at 2.99, 1 at 3.01 and 2 at 3.18 Å).", "Formation energy: −0.725 eV per atom, from hcp Y (space group P6_3/mmc) and Si (space group Fd-3m).", "Magnetism: no moments. No lower state came from starting with parallel spins.", "Band gap (BLYP): none, so it is a metal. The density of states at the Fermi level, averaged over about 0.1 eV, is 0.54 per eV per atom."]}, "run_times": {"this_calculation": ["BLYP single point, 4 runs (4 atoms): from 3 s (120 k-points, spin-polarised) to 4 s (420 k-points, spin-polarised, light settings) on 4 vCPUs (AMD EPYC), summing to 14 s.", "BLYP relaxation (4 atoms, 448 k-points, 5 steps): 6 s on 4 vCPUs (AMD EPYC).", "BLYP relaxation (4 atoms, 2,304 k-points, 5 steps): 8 s on 16 vCPUs (Intel Xeon).", "BLYP single point with band energies (4 atoms, 480 k-points, bands at 401 k-points): 6 s on 4 vCPUs (AMD EPYC).", "Together these used 3.9 vCPU-minutes."]}}